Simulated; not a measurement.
{"formula": "Sc4Ta2Ge3C3", "space_group": "C2/c", "property": "electric field gradients and quadrupole couplings", "method": {"name": "r²SCAN", "program": "dft", "known_error": "In our tests on 74 crystals, 83 quadrupole couplings of various elements lay typically 10% from the measured ones, and within 25% four times in five, though small ones can be far off."}, "notes": ["The gradients are for atoms at rest. Vzz is the tensor's principal value of largest size. A coupling is the size of eQVzz/h, for the isotope's tabulated quadrupole moment Q (Stone, IAEA, INDC(NDS)-0833, 2021). A site's number counts its element's sites in the structure's order.", "Spin–orbit coupling is left out, which can move the gradients at and beside Ta. In our tests it moved some heavy elements' by next to nothing, and Bi's in Bi₂Se₃ by over half."], "caution": "Some of these results are doubtful; see the notes after them.", "structure": {"cell": {"a": 9.814, "b": 5.68, "c": 13.817, "beta": 104.11}, "sites": [["Sc", "8f", 0.1158, 0.0754, 0.0961], ["Sc", "8f", 0.2131, 0.0885, 0.4038], ["Ta", "8f", 0.0601, 0.4128, 0.9199], ["Ge", "4e", 0, 0.8665, 0.25], ["Ge", "8f", 0.1414, 0.4449, 0.2484], ["C", "4c", 0.25, 0.25, 0], ["C", "8f", 0.0793, 0.2621, 0.5001]], "relaxed_in": "r²SCAN", "starting_structure": "a calculated one from the Open Quantum Materials Database"}, "values": {"sites": {"Sc1": {"Vzz_1e21_V_per_m2": 0.69, "asymmetry": 0.35, "Vzz_axis": "towards a neighbouring C", "isotope": "45Sc", "quadrupole_coupling_size_MHz": 3.7, "highest_NQR_line_MHz": 0.782}, "Sc2": {"Vzz_1e21_V_per_m2": 0.61, "asymmetry": 0.39, "Vzz_axis": "towards a neighbouring C", "isotope": "45Sc", "quadrupole_coupling_size_MHz": 3.24, "highest_NQR_line_MHz": 0.684}, "Ta": {"Vzz_1e21_V_per_m2": 7.59, "asymmetry": 0.2, "isotope": "181Ta", "quadrupole_coupling_size_MHz": 582, "highest_NQR_line_MHz": 124}, "Ge1": {"Vzz_1e21_V_per_m2": -19.2, "asymmetry": 0.05, "isotope": "73Ge", "quadrupole_coupling_size_MHz": 91.1, "highest_NQR_line_MHz": 15.2}, "Ge2": {"Vzz_1e21_V_per_m2": -19.9, "asymmetry": 0.03, "isotope": "73Ge", "quadrupole_coupling_size_MHz": 94.5, "highest_NQR_line_MHz": 15.8}, "C1": {"Vzz_1e21_V_per_m2": -1.18, "asymmetry": 0.29}, "C2": {"Vzz_1e21_V_per_m2": 0.69, "asymmetry": 0.23}}}, "ground_state": {"method": "r²SCAN", "program": "dft", "energy_above_hull_meV_per_atom": 65, "magnetic_order": "none"}, "notes_on_the_results": {"notes": ["At Ta, Ge1, Ge2, C1 and C2, a coarser mesh of k-points may change the gradient by up to a quarter, or by 0.04 × 10²¹ V/m² where it is small."]}, "run_times": {"this_property": ["r²SCAN single point with electric field gradients, 2 runs (24 atoms): 45 s (240 k-points) and 61 s (484 k-points) on 16 vCPUs (Intel Xeon)."]}}